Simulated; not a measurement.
{"formula": "AgBiSe2", "space_group": "R-3m", "property": "surface energy and band edges", "of": {"face": "(1 0 -1 1)", "terminations": ["Ag, with Se at 0.90 Å beneath it as cut", "Se, with Bi at 0.88 Å beneath it as cut"]}, "method": {"name": "r²SCAN on a slab", "program": "dft"}, "notes": ["The cut breaks 10.7 Ag–Se (2.88 Å) and 7.2 Bi–Se (2.96 Å) bonds per nm², for the two new faces together.", "The slab's two sides differ, so its energy and stress are their means, and any pair of numbers is in the order of the terminations.", "The slab is bare and stoichiometric. A learned potential (PET-OMat) chose its cut.", "The values leave out spin–orbit coupling.", "The remaining notes are on the crystal's structure and ground state.", "A measured crystal that otherwise matches it is reported with a distortion to a lower symmetry, which the calculated one lacks.", "r²SCAN puts Cu's and Ag's filled d levels too high, so such a compound's gap is typically 0.6 to 1.1 eV too narrow, and can close.", "With spin–orbit coupling a gap in r²SCAN is usually too narrow, so it needn't be nearer the real one than the gap without."], "caution": "Some of these results are doubtful; see the notes after them.", "structure": {"cell": {"a": 4.172, "c": 19.783}, "sites": [["Ag", "3a", 0, 0, 0], ["Bi", "3b", 0, 0, 0.5], ["Se", "6c", 0, 0, 0.2538]], "relaxed_in": "r²SCAN", "starting_structure": "a calculated one from the Materials Project", "slab": {"atoms": 48, "thickness_A": 21.3, "surface_cell": {"a": 7.02, "b": 8.34, "gamma": 72.7}}}, "values": {"mean_surface_energy_J_per_m2": null, "ionisation_energy_eV": null, "electron_affinity_eV": null}, "ground_state": {"method": "r²SCAN", "program": "dft", "energy_above_hull_meV_per_atom": 0, "magnetic_order": "none"}, "notes_on_the_results": {"notes": ["As cut, the slab seems to have an electric field inside, from a polar cut or from charge that passes between its sides, and it wasn't relaxed. Another termination of this face needn't have one. Such a field tilts a slab's levels, and makes its energy depend on its thickness. So its figures are unreliable, and none is given as a value.", "The remaining notes are on the crystal's structure and ground state.", "Learned potentials relaxed some other structures of this formula and put them higher, and DFT didn't calculate them, so one may still be lower."], "on_the_method": {"known_error": "None applies, since it gives no value."}}, "run_times": {"this_property": ["The learned potential PET-OMat, first guess at the structure, which DFT may not use (4 atoms): 9 s on 4 vCPUs (Intel Xeon).", "The learned potential PET-OMat, screening and relaxations of candidate slabs, 3 runs (at most 128 atoms): from 30 s (1 face) to 4.6 min (13 faces) on 16 vCPUs, summing to 6.0 min.", "r²SCAN relaxation in a fixed cell, 8 runs (cell with vacuum): from 16 s (20 atoms, 18 k-points, 6 steps) to 94 s (48 atoms, 12 k-points, 9 steps) on 16 vCPUs (AMD EPYC), summing to 6.5 min.", "r²SCAN single point, 9 runs: from 18 s (4 atoms, 336 k-points) to 53 s (32 atoms, 8 k-points, cell with vacuum) on 4 vCPUs (AMD EPYC), summing to 4.1 min.", "r²SCAN single point, 10 runs: from 15 s (32 atoms, 6 k-points, cell with vacuum) to 4.0 min (48 atoms, 56 k-points, cell with vacuum) on 16 vCPUs (AMD EPYC), summing to 8.8 min.", "r²SCAN single point with band energies, 4 runs (cell with vacuum): from 32 s (24 atoms, 28 k-points, bands at 26 k-points) to 86 s (48 atoms, 16 k-points, bands at 20 k-points) on 16 vCPUs (AMD EPYC), summing to 4.0 min.", "r²SCAN single point with band energies (4 atoms, 196 k-points, bands at 1 k-point): 6 s on 4 vCPUs (AMD EPYC).", "HSE06 single point with band energies (4 atoms, 196 k-points, bands at 7 k-points): 23 s on 16 vCPUs (AMD EPYC).", "HSE06 single point, 5 runs: from 22 s (4 atoms, 196 k-points) to 2.6 h (32 atoms, 8 k-points, cell with vacuum) on 16 vCPUs (AMD EPYC), summing to 4.5 h.", "Together these used 79 vCPU-hours.", "These runs were for 5 cuts of its faces together."]}}